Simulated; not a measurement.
{"defect": "interstitial H", "place": "0.6 Å into the amorphous Si₃N₄ from interface 1, Si(111) under Si₃N₄", "stack": "Si₃N₄ on Si(111)", "series": ["interstitial H in a stack of Si₃N₄ on Si(111), by its depth at interface 1, Si(111) under Si₃N₄"], "model": "The clean cell has 280 atoms and is 11.5 × 13.3 Å in the plane. It repeats 15 Å of Si and 12 Å of amorphous Si₃N₄, with no vacuum. In the plane the Si has r²SCAN's lattice constant (a = 5.444 Å). The film is one small network of about 2.8 g/cm³, which stands in for the glass. 15% of its atoms are H, which its band edges and permittivity leave out. The channel's atoms with one, two and three bonds to N number 11, 0 and 0 at interface 1, and 11, 0 and 0 at interface 2. The cell has one twofold N atom and one fourfold N atom. The cell is one of 48 networks that were annealed by switching bonds under a model of springs, with 25 H atoms on chosen sorts of site. The learned potential PET-MAD relaxed the lowest, and r²SCAN chose among eight for a low energy, a clean gap, a small field in the channel and a usual density. The cell was aged until 47 anneals and pushes with PET-MAD proposed nothing that r²SCAN put 0.01 eV lower. r²SCAN then relaxed its atoms and its period. A real interface has many local structures, and this is only one.", "method": "Plane-wave PAW DFT in our DFT code, with waves that fade out about a cutoff of 510 eV and end at 561, the one k-point (¼, ¼, ¼) and 0.01 eV of Gaussian smearing. The meta-GGA r²SCAN and the screened hybrid HSE06 each relaxed all the atoms, at a fixed lattice. The learned potential PET-MAD, which knows no charge, relaxed 82 starts near this site and proposed 28 forms. Rough neutral single points, and then the relaxed states' orbitals, suggested which charges could be stable with the Fermi level between about -1.5 and 2.7 eV on HSE06's scale below. No charge past ±4 was tried, nor past ±2 in a cell that differs from the clean one only by an O atom or an added H. r²SCAN relaxed the likeliest forms, and some that were built by rule, with the charge +1, 0 or −1. In each charge that it held, it also relaxed any new form among the lowest two that another learned potential found from those forms and 32 or more distortions. That search had two rounds, whose starts and forms are counted together, repeats included. The second had more and other distortions, and handed up to twice as many forms to r²SCAN. HSE06 relaxed the lowest of them and further starts, with the charge +1, 0 or −1. Each charge's lowest state was then solved again, in every functional, with a free spin and a search for lower electronic states. A charge counts only if it stays at the defect. Its periodic images are removed by this study's own solution of Komsa and Pasquarello's model, with a Gaussian charge and a fitted dipole between layers of calculated permittivity, lined up at the far atoms. As a check, HSE06 relaxed each state again in a cell of twice the area, without that search. A layer's band edges are calculated apart, in the same functional on a k-mesh, and lined up by the potential at its inner atoms. They are the bulk material's, and lack a thin layer's confinement, though a monolayer's are those of the lone sheet. A crystal's have r²SCAN's shift from spin–orbit coupling, which nothing else has, and a glass's lie in the tails of its bands. No energy has vibrations or temperature.", "known_errors": "Against 10 measured levels of dangling bonds at Si and SiC under SiO₂, HSE06 was 0.58 eV off on average (28% of the gap). That failed our check, as it did no better between like cases than predicting no change. On Si its +1/0 levels were on average 0.31 eV too low (28%), and its 0/−1 levels 0.13 eV too high (12%). On SiC those of a C adatom over a second-layer C, which may not be the measured centre, were 2.01 eV too high (62%). Against 46 measured levels of main-group defects in bulk crystals, placed in the middle of such stacks' channels, HSE06 gave a value for 43, and was 0.13 eV off on average (7% of the gap). That missed our marks, but beat predicting no change between like cases. Against 24 measured levels of transition metals placed likewise, HSE06 was 0.18 eV off on average (13% of the gap). That passed our check. Against 9 measured levels in insulators, which are less surely assigned, HSE06 gave a value for 7, and was 0.54 eV off on average (8% of the insulator's calculated gap), mostly too low. That missed our marks, but beat predicting no change between like cases. Against 36 measured valence offsets at insulators, HSE06 was 0.73 eV off on average (36% of their size), mostly too low. That missed our marks, but beat predicting no change between like cases. HSE06's isotropic hyperfine couplings were a median of 22% from 9 measured ones. That missed our marks, but beat predicting no change between like cases. This stack's HSE06 barrier for holes from Si into amorphous Si₃N₄, as a mean over its interfaces, is 0.50 eV (26%) under the median of 5 laboratories' measurements. This stack's HSE06 barrier for electrons from the valence edge of Si into amorphous Si₃N₄, as a mean over its interfaces, is 0.13 eV (4%) under one laboratory's measurement. At the nitride's K centre (a dangling bond on Si with three N behind it), HSE06 had the neutral's spin on that Si, as measured, at 6 of 6 sites, and the measured negative U at 2 of 6 sites (with no value at 1). The mean of its two levels was 1.22 eV too low (27% of the gap). This is no independent check. A 4×4 k-mesh moved r²SCAN's formation energies of seven defects by up to 0.03 eV (about 1%) in a stack on Si that is 12 Å wide, and a Si vacancy's by 0.18 eV (about 5%) in one of 11 Å. The search for forms had one round unless the method says two, and it can miss a lower one, above all in a glass. After one round, a harder search put some charge over 0.1 eV lower in r²SCAN in 18 of 70 random defects, by 0.55 eV on average (19% of those formation energies) and up to 1.3. After two, a third round did so in 8 of 50 others, by 0.47 eV on average (23% of those formation energies) and up to 1.0. A state with fewer than two unpaired electrons had our DFT code's light search for lower electronic states, and its standard one lowered none of 180 such states. In 139 defects, VASP's r²SCAN levels on the same structures differed by 0.02 eV on average (0.8% of the first layer's HSE06 gap).", "notes": ["In HSE06's charge 0 the defect's rebonding has left Si88 short of a bond, about 4 Å away and 3.8 Å into the Si from interface 1, Si(111) under Si₃N₄. A carrier on such an atom counts as staying at the defect, but the place given and the model of the images don't follow it there. ", "The defect may have further levels in its own layer's wider gap, since a charge whose orbital lies in the bands of Si can't be kept on it here.", "A level within about 1 eV of an edge of amorphous Si₃N₄ may be that of a carrier which the glass traps by itself, beside the defect.", "In charge +1 it lies 3.1 Å into the amorphous Si₃N₄ from interface 1, Si(111) under Si₃N₄.", "At a level outside the gap of Si, one of the two charges would in time give its carrier to those bands. It stays at the defect here, since this thin cell's gap is wider or its own atoms hold it."], "conventions": "Edges, levels and orbitals count from each functional's own valence edge of Si, where that layer comes nearest to the defect. A formation energy has the Fermi level there, and exchanges atoms with H₂ molecules. Atoms keep their numbers in the clean stack. The near atoms' places count from the defect's centre, with z across the layers. Each is at its periodic image nearest that, so a bond may cross the cell's edge. An IAO charge is an atom's charge in our DFT code's intrinsic atomic orbitals. A distortion includes any shift of whole layers against each other, which so small a cell can exaggerate.", "band_edges_eV": {"HSE06": {"Si": {"valence": 0.0, "conduction": 1.13}, "amorphous Si₃N₄": {"valence": -1.49, "conduction": 2.95}}, "HISS": {"Si": {"valence": 0.0, "conduction": 1.41}, "amorphous Si₃N₄": {"valence": -1.77, "conduction": 3.5}}, "TASK": {"Si": {"valence": 0.0, "conduction": 1.0}, "amorphous Si₃N₄": {"valence": -1.39, "conduction": 3.12}}, "r²SCAN": {"Si": {"valence": 0.0, "conduction": 0.76}, "amorphous Si₃N₄": {"valence": -1.16, "conduction": 2.39}}, "G₀W₀ from HSE06, in the bulk crystal, on HSE06's scale, with no like correction to the defect's levels": {"known_error": "G₀W₀'s edges aren't shown to be better than the hybrids'. It has no vertex terms or vibrations, its gap of Si is 1.41 eV, or 26% over the 1.12 measured at room temperature, and a start from r²SCAN made seven crystals' gaps 6 to 15% narrower.", "Si": {"valence": -0.55, "conduction": 0.86}}}, "lowest held charges as the Fermi level rises through the gap of Si": {"HSE06": ["+1"], "HISS": ["+1"], "TASK": ["+1"], "r²SCAN": ["+1"]}, "charge_transition_levels": [{"charges": "+1/0", "against Si": {"over the conduction edge": ["HSE06", "HISS", "TASK", "r²SCAN"]}, "in_HSE06": {"both_charges_can_be_the_lowest": false, "note": "The two charges differ in their bonds, so the distortion and any relaxation energy include that rebonding, which may have a barrier.", "from the edges of Si, eV": {"under_conduction": -2.31}, "from the edges of amorphous Si₃N₄, eV": {"over_valence": 4.93, "under_conduction": -0.48}}}, {"charges": "+1/−1", "eV": {"HSE06": 1.84, "HISS": 2.12, "TASK": 1.39, "r²SCAN": 1.41}, "against Si": {"over the conduction edge": ["HSE06", "HISS", "TASK", "r²SCAN"]}, "in_HSE06": {"both_charges_can_be_the_lowest": true, "mass_weighted_distortion_angstrom_root_u": 6.6, "note": "The two charges differ in their bonds, so the distortion and any relaxation energy include that rebonding, which may have a barrier.", "from the edges of Si, eV": {"over_valence": 1.84, "under_conduction": -0.72}, "from the edges of amorphous Si₃N₄, eV": {"over_valence": 3.34, "under_conduction": 1.11}, "eV in a cell of twice the area": 1.84}}, {"charges": "0/−1", "against Si": {"in the gap": ["HSE06", "HISS"], "under the valence edge": ["TASK", "r²SCAN"]}, "in_HSE06": {"both_charges_can_be_the_lowest": false, "note": "The two charges differ in their bonds, so the distortion and any relaxation energy include that rebonding, which may have a barrier.", "from the edges of Si, eV": {"under_conduction": 0.87}, "from the edges of amorphous Si₃N₄, eV": {"over_valence": 1.74, "under_conduction": 2.7}, "at the fixed atoms of charge 0": {"vertical_level_eV": 0.77, "relaxation_energy_eV": 0.52}, "eV in a cell of twice the area": 0.28}}], "U = E(q+1) + E(q−1) − 2E(q), in eV, by q": {"0": {"r²SCAN": -3.0}}, "charge_states": [{"charge": "+1", "formation_energy_eV": {"HSE06": -1.84, "HISS": -2.14}, "in_HSE06": {"net_spin_moment_mu_B": 0, "atoms": [{"atom": "H281", "bonds_angstrom": {"N241": 1.013}, "iao_charge": 0.32}], "new_bonds_angstrom": {"N241–H281": 1.01}, "largest_move_of_a_host_atom_angstrom": {"within 5 Å": 0.33, "beyond": 0.19}, "included_correction_for_periodic_images_eV": 0.12, "near_atoms_angstrom": {"Si100": [-0.21, -1.9], "N241": [0.28, -1.18, 2.1], "H281": [0.4, -0.26, 2.51], "Si116": [0.09, 2.15, -1.44], "Si111": [-1.48, -1.37], "N276": [-1.72, -2.1], "Si215": [-1.39, -1.57, 1.84], "N153": [0.06, 2.79, 0.18], "H154": [0.89, 2.58, 0.72], "Si119": [2.28, -1.31, -1.11], "N227": [2.72, -1.12, 0.61], "Si175": [1.8, -1.99, 1.84], "H140": [-2.15, 1.71, 2.08], "N165": [-2.41, 2.62], "N139": [-1.67, 2.56, 2.36], "Si205": [-1.04, 3.63, 1.19], "H124": [2.83, 1.95, 2.11]}}, "change of HSE06's formation energy in a cell of twice the area, eV": 0.01, "higher_forms_without_the_electronic_search": {"r²SCAN": [{"eV_higher": 1.11, "net_spin_moment_mu_B": 0, "new_bonds_angstrom": {"N227–H281": 1.03}}, {"eV_higher": 1.43, "net_spin_moment_mu_B": 0, "new_bonds_angstrom": {"N127–H281": 1.02}}, {"eV_higher": 2.13, "net_spin_moment_mu_B": 0, "new_bonds_angstrom": {"Si100–H281": 1.57, "Si111–H281": 1.62}, "broken_bonds_angstrom": {"Si100–Si111": 3.16}}]}}, {"charge": "0", "in_HSE06": {"net_spin_moment_mu_B": 1, "atoms": [{"atom": "H281", "bonds_angstrom": {"Si100": 1.557}, "iao_charge": -0.04}, {"atom": "Si88", "bonds_angstrom": {"Si79": 2.369, "Si77": 2.37, "Si83": 2.37}, "bond_angles_degrees": [106.9, 106.9, 107.5], "iao_charge": -0.04, "iao_charge_in_the_clean_stack": -0.01}, {"atom": "Si100", "bonds_angstrom": {"H281": 1.557, "Si111": 2.374, "Si116": 2.406, "Si119": 2.411}, "bond_angles_degrees": [81.1, 82.0, 88.8, 115.6, 120.5, 120.5], "iao_charge": -0.13, "iao_charge_in_the_clean_stack": -0.11}], "new_bonds_angstrom": {"Si100–H281": 1.56}, "broken_bonds_angstrom": {"Si88–Si100": 2.84}, "largest_move_of_a_host_atom_angstrom": {"beyond": 0.05}, "hirshfeld_spins": {"Si88": 0.28, "H281": 0.12, "Si100": 0.09, "Si116": 0.06}, "hyperfine_couplings_MHz": [{"atom": "Si88", "isotope": "Si-29", "isotropic": -317.7, "principal_values": [-394.0, -280.0, -279.0]}, {"atom": "H281", "isotope": "H-1", "isotropic": 375.3, "principal_values": [372.9, 374.1, 379.0]}, {"atom": "Si116", "isotope": "Si-29", "isotropic": -63.6, "principal_values": [-81.9, -54.5, -54.3]}, {"atom": "Si111", "isotope": "Si-29", "isotropic": -49.9, "principal_values": [-61.8, -44.1, -43.9]}], "localised_orbitals": [{"eV": 0.76, "spin": "down", "filling": 0.0, "share_on_the_near_atoms": 0.35, "largest_shares": {"Si88": 0.23, "H281": 0.12, "Si100": 0.07, "Si116": 0.06}}], "included_correction_for_periodic_images_eV": 0.0, "near_atoms_angstrom": {"H281": [0.0, 0.0, 0.0], "Si100": [0.22, -0.17, -1.53], "N241": [-1.43, 2.1], "Si111": [-1.74, -1.5, -1.32], "Si116": [0.09, 2.23, -1.45], "Si215": [-1.32, 1.86], "N276": [-1.85, -2.1, 0.28], "Si119": [2.29, -1.31, -1.05], "H154": [0.89, 2.67, 0.7], "N153": [0.07, 2.91, 0.15], "N227": [2.77, -1.19, 0.64], "Si175": [1.78, -2.06, 1.85], "H140": [-2.1, 2.06], "N165": [-2.4, -0.44, 2.61], "N139": [-1.66, 2.55, 2.34], "Si205": [-1.05, 3.66, 1.2], "H124": [2.84, 1.91, 2.12], "Si88": [0.17, -0.21, -4.37], "Si83": [-1.75, 0.85, -5.27], "Si77": [0.21, -2.44, -5.17], "Si79": [2.06, 0.89, -5.29]}}, "change of HSE06's formation energy in a cell of twice the area, eV": -0.03}, {"charge": "−1", "formation_energy_eV": {"HSE06": 1.85, "HISS": 2.1, "r²SCAN": 1.37}, "in_HSE06": {"net_spin_moment_mu_B": 0, "atoms": [{"atom": "H281", "bonds_angstrom": {"Si215": 1.502}, "iao_charge": -0.22}, {"atom": "Si215", "bonds_angstrom": {"H281": 1.502, "N241": 1.642, "N276": 1.755, "N165": 1.78}, "bond_angles_degrees": [101.0, 103.3, 104.3, 113.2, 114.3, 118.7], "iao_charge": 1.26}, {"atom": "N254", "bonds_angstrom": {"Si199": 1.627, "Si187": 1.646}, "bond_angles_degrees": [132.3], "iao_charge": -1.22, "iao_charge_in_the_clean_stack": -1.17}], "new_bonds_angstrom": {"Si215–H281": 1.5}, "broken_bonds_angstrom": {"Si215–N254": 3.04}, "largest_move_of_a_host_atom_angstrom": {"within 5 Å": 0.77, "beyond": 0.24}, "included_correction_for_periodic_images_eV": 0.09, "near_atoms_angstrom": {"H281": [-0.9, 0.31, 0.66], "Si100": [0.22, -0.2, -1.86], "Si215": [-1.07, -0.93, 1.48], "Si116": [0.07, 2.17, -1.43], "N241": [0.33, -1.48, 2.13], "Si111": [-1.74, -1.32], "N276": [-1.8, -2.01, 0.31], "Si119": [2.28, -1.29, -1.09], "H154": [0.88, 2.63, 0.71], "N153": [0.06, 2.87, 0.15], "N227": [2.77, -1.18, 0.59], "Si175": [1.82, -2.08, 1.83], "H140": [-2.2, 1.73, 2.05], "N165": [-2.41, -0.51, 2.58], "N139": [-1.69, 2.56, 2.33], "Si205": [-1.06, 3.66, 1.19], "H124": [2.83, 1.9, 2.09], "Si187": [-2.07, -3.6, 1.01], "N254": [-2.52, -3.37, 2.58], "Si199": [-1.69, -3.42, 3.97]}}, "change of HSE06's formation energy in a cell of twice the area, eV": 0.0, "higher_forms_without_the_electronic_search": {"r²SCAN": [{"eV_higher": 0.41, "net_spin_moment_mu_B": 0, "new_bonds_angstrom": {"Si100–H281": 1.53}, "broken_bonds_angstrom": {"Si88–Si100": 3.07}}, {"eV_higher": 0.61, "net_spin_moment_mu_B": 0, "new_bonds_angstrom": {"Si119–H281": 1.54}}, {"eV_higher": 0.64, "net_spin_moment_mu_B": 0, "new_bonds_angstrom": {"Si117–H281": 1.55}, "broken_bonds_angstrom": {"Si104–Si117": 2.69}}, {"eV_higher": 0.71, "net_spin_moment_mu_B": 0, "new_bonds_angstrom": {"Si119–H281": 1.53}, "broken_bonds_angstrom": {"Si98–Si119": 3.23}}, {"eV_higher": 1.04, "net_spin_moment_mu_B": 0, "new_bonds_angstrom": {"Si123–H281": 1.61, "Si200–H281": 1.72}}]}}], "agreement_of_the_functionals": {"formation_energies_of_one_sign": "3 of 3"}, "run_times": ["r²SCAN relaxation in our DFT code, 30 runs (280 to 281 atoms): 68 to 707 s each on 16 vCPUs (AMD EPYC, Intel Xeon).", "search of the defect's forms with the learned potential PET-MAD, 2 runs (281 atoms): 506 to 858 s each on 16 vCPUs (AMD EPYC).", "r²SCAN single point with a search for lower states in our DFT code, 4 runs (280 to 281 atoms): 126 to 702 s each on 16 vCPUs (AMD EPYC, Intel Xeon).", "r²SCAN rough single points on the proposed forms in our DFT code, 6 runs (281 atoms): 45 to 250 s each on 16 vCPUs (AMD EPYC, Intel Xeon).", "relaxations with a learned potential, and not DFT, 6 runs (281 atoms): 8 to 20 s each on one shared H100.", "HSE06 relaxation in our DFT code, 4 runs (280 to 281 atoms): 313 to 2,128 s each on 16 vCPUs (AMD EPYC, AMD EPYC 9755, Intel Xeon).", "HSE06 single point with a search for lower states in our DFT code (280 atoms): 31 s on one H200.", "HSE06 single point with a search for lower states in our DFT code, 3 runs (281 atoms): 604 to 729 s each on 32 vCPUs (AMD EPYC).", "HISS single point with a search for lower states in our DFT code, 3 runs (281 atoms): 46 to 51 s each on one H100.", "HISS single point with a search for lower states in our DFT code (280 atoms): 64 s on one H200.", "TASK single point with a search for lower states in our DFT code, 3 runs (281 atoms): 13 to 15 s each on one H100.", "TASK single point with a search for lower states in our DFT code (280 atoms): 109 s on 16 vCPUs (AMD EPYC).", "HSE06 single point with a search for lower states in our DFT code (281 atoms): 35 s on one H100.", "r²SCAN relaxation in our DFT code (280 atoms): 17 s on one H100.", "HSE06 relaxation in our DFT code (560 atoms): 37 s on one H200.", "HSE06 relaxation in our DFT code, 3 runs (561 atoms): 42 to 85 s each on one H100."]}